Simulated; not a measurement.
{"formula": "LiMnO2", "space_group": "Pmmn", "property": "electric field gradients and quadrupole couplings", "method": {"name": "r²SCAN+U (U = 1.7 eV on Mn)", "program": "dft", "known_error": "In our tests on 74 crystals, none a known magnet or with a U, 83 quadrupole couplings lay typically 10% from the measured ones, but small ones can be far off, and in four salts with nearly degenerate d orbitals Fe's Mössbauer splittings were mostly 1.6 to 3 times too large."}, "notes": ["The gradients are for atoms at rest. Vzz is the tensor's principal value of largest size. A coupling is the size of eQVzz/h, for the isotope's tabulated quadrupole moment Q (Stone, IAEA, INDC(NDS)-0833, 2021). A site's number counts its element's sites in the structure's order.", "The gradients are those of the magnetic state, whose order, uneven filling of the orbitals or slight distortion can give a site a gradient or an asymmetry that the structure's symmetry forbids. Where it makes a site's atoms differ, the largest is given. An NQR line leaves out the hyperfine field of that order, which would split it.", "The remaining notes are on the crystal's structure and ground state.", "A real form can lie above another if it is made at high pressure or temperature. DFT can also misrank two forms, as r²SCAN puts rutile above anatase, and hcp Co above bcc.", "In our tests on oxides, the gap in r²SCAN with a U missed measured ones by 0.5 eV on average, and was about as often too wide as too narrow.", "r²SCAN+U can choose the wrong magnetic order, or give one to a crystal that really has none."], "caution": "The crystal's structure or ground state is in some doubt; see the notes after the results.", "values": {"sites": {"Li": {"Vzz_1e21_V_per_m2": 0.061, "asymmetry": 0.62, "isotope": "7Li", "quadrupole_coupling_size_MHz": 0.059, "highest_NQR_line_MHz": 0.031}, "Mn": {"Vzz_1e21_V_per_m2": -1.15, "asymmetry": 0.54, "Vzz_axis": "along a", "isotope": "55Mn", "quadrupole_coupling_size_MHz": 9.19, "highest_NQR_line_MHz": 2.62}, "O1": {"Vzz_1e21_V_per_m2": -3.95, "asymmetry": 0.67, "isotope": "17O", "quadrupole_coupling_size_MHz": 2.44, "highest_NQR_line_MHz": 0.683}, "O2": {"Vzz_1e21_V_per_m2": -1.28, "asymmetry": 0.37, "isotope": "17O", "quadrupole_coupling_size_MHz": 0.791, "highest_NQR_line_MHz": 0.231}}}, "structure": {"origin_choice": 2, "cell": {"a": 2.81, "b": 4.575, "c": 5.731}, "sites": [["Li", "2a", 0.25, 0.25, 0.1169], ["Mn", "2a", 0.25, 0.25, 0.6354], ["O", "2b", 0.25, 0.75, 0.1402], ["O", "2b", 0.25, 0.75, 0.6]], "relaxed_in": "r²SCAN+U (U = 1.7 eV on Mn)", "starting_structure": "a measured one from the Crystallography Open Database"}, "ground_state": {"method": "r²SCAN+U", "program": "dft", "energy_above_hull_meV_per_atom": 10, "magnetic_order": "antiferromagnetic"}, "notes_on_the_results": {"notes": ["By Löwdin's projections, Mn's d orbitals hold 5.09 electrons, and dxy + dx²−y² − (dxz + dyz)/2 − dz² is +0.19, with z along the axis of Vzz. These counts move charge from anions to cations, so they compare only between sites with like neighbours, and to about 0.03 electron. A positive imbalance makes Vzz more positive, but uneven p orbitals, which aren't counted, often outweigh it.", "The remaining notes are on the crystal's structure and ground state.", "The crystal lies 10 meV per atom above another structure of this formula, one built by analogy with a form of LiDyO₂, in space group P2_1/c.", "The electrons with a U may settle in several states, and this is the lowest that a search found in this cell."]}, "run_times": {"this_property": ["r²SCAN+U single point with electric field gradients (16 atoms, 256 k-points, spin-polarised): 12 s on 16 vCPUs (AMD EPYC).", "r²SCAN+U single point (16 atoms, 256 k-points, spin-polarised): 14 s on 16 vCPUs (AMD EPYC).", "Together these used 6.9 vCPU-minutes."]}}